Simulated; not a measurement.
{"formula": "K3Cu2HgF9", "space_group": "P-3m1", "property": "relaxed structure and formation energy", "method": {"name": "r²SCAN", "program": "dft", "known_error": "On oxides and halides in our tests, it missed measured formation enthalpies by 0.07 eV per atom and volumes by 1% on average. Its competing phases and elements may have used any of our builds. Put on one zero, their energies agreed within 0.13 meV per atom in nine of ten, but about one magnetic run in fifty ended in another state."}, "notes": ["A learned potential took the relaxation's first steps, and DFT finished it. No distortion of lower symmetry was looked for, except any that an order of spins or orbitals brings, so the crystal may be unstable against one.", "The values with spin–orbit coupling rest on a further run, with no atom moved and the spins started along c. All the others leave it out.", "The hull is built from a list of measured and predicted phases of these elements, in the same method. Most of those were relaxed by a learned potential and then loosely by DFT, which in a few left the potential's cell as it was.", "In our tests the cohesive energies of 22 transition metals missed by 0.4 eV per atom on average, and a compound carries its elements' errors in proportion.", "The states at the Fermi level are averaged over about 0.1 eV.", "A label such as K1 counts that element's sites, in the structure's order.", "The formation energy is relative to bcc K, fcc Cu, solid Hg and F₂ molecules.", "Our list of phases has no other structure of this formula, so none was compared.", "Without a U, r²SCAN can turn an insulating oxide or halide with moments into a metal.", "r²SCAN can give a metal moments that are too large, or that the real one lacks, and can choose the wrong order."], "caution": "Some of these results are doubtful; see the notes after them.", "values": {"formation_energy_eV_per_atom": -2.281, "energy_above_hull_meV_per_atom": 38, "cohesive_energy_eV_per_atom": 3.53, "band_gap_eV": 0.0, "states_at_fermi_level_per_eV_per_atom": 0.12, "unenhanced_sommerfeld_coefficient_mJ_per_K2_per_mol_of_atoms": 0.28, "density_g_per_cm3": 4.7, "volume_Å3_per_atom": 14.51, "magnetic_order": "ferromagnetic", "kind_of_order_is_decided_in_this_method": false, "net_moment_μB_per_formula_unit": 2.0, "formation_energy_with_spin_orbit_eV_per_atom": -2.278, "band_gap_with_spin_orbit_eV": 0.0, "states_at_fermi_level_with_spin_orbit_per_eV_per_atom": 0.12, "dimensions_of_bonding": 3, "is_polar": false, "nearest_neighbours_Å": {"Cu–F": 1.98, "Hg–F": 2.26, "K–F": 2.88}, "neighbours": {"K1": "12 F (6 at 2.88 and 6 at 2.92 Å) [KF₁₂ cuboctahedron]", "K2": "12 F (3 at 2.89, 6 at 2.92 and 3 at 3.18 Å) [KF₁₂ cuboctahedron]", "Cu": "6 F (3 at 1.98 and 3 at 2.01 Å) [CuF₆ octahedron]", "Hg": "6 F at 2.26 Å [HgF₆ octahedron, angles 85 to 95°]", "F1": "2 Cu at 2.01 Å (180° apart) and 4 K (2 at 2.89 and 2 at 2.92 Å)", "F2": "1 Cu at 1.98 Å, 1 Hg at 2.26 Å (Cu–F–Hg 178°) and 4 K (1 at 2.88, 2 at 2.92 and 1 at 3.18 Å)"}, "shortest_distances_of_other_pairs_Å": {"K–Cu": 3.45, "K–Hg": 3.63}, "lowest_mixture_of_other_formulas": [{"formula": "KCuF3", "space_group": "I4/mcm", "share_of_atoms": 0.667, "formation_energy_eV_per_atom": -2.39, "structure_is_from": "the Materials Project"}, {"formula": "KHgF3", "space_group": "Pmma", "share_of_atoms": 0.333, "formation_energy_eV_per_atom": -2.177, "structure_is_from": "Alexandria"}], "energy_above_that_mixture_meV_per_atom": 38}, "structure": {"cell": {"a": 5.841, "c": 7.366}, "sites": [["K", "1a", 0, 0, 0], ["K", "2d", "1/3", "2/3", 0.3184], ["Cu", "2d", "1/3", "2/3", 0.8507], ["Hg", "1b", 0, 0, 0.5], ["F", "3e", 0.5, 0, 0], ["F", "6i", 0.175, 0.825, 0.6917]], "relaxed_in": "r²SCAN", "before_relaxation": {"source": "a calculated one from the Alexandria database", "space_group": "P-3m1", "cell": {"a": 5.947, "c": 7.476}, "sites": [["K", "1a", 0, 0, 0], ["K", "2d", "1/3", "2/3", 0.317], ["Cu", "2d", "1/3", "2/3", 0.8494], ["Hg", "1b", 0, 0, 0.5], ["F", "3e", 0.5, 0, 0], ["F", "6i", 0.1752, 0.8248, 0.6906]]}}, "notes_on_the_results": {"notes": ["Through its 6 F, Cu shares corners with 3 Cu (Cu–F–Cu 180°) and 3 Hg. Through its 6 F, Hg shares corners with 6 Cu. That count leaves out K.", "The magnetic order is undecided, since the lowest states are too close to rank with confidence.", "The Cu ions lie on a symmetry axis and, by a rough count from the net moment, may have their d level partly filled, and no run started from a Jahn–Teller distortion that alternates from ion to ion. So r²SCAN could have missed a gap that needs such a distortion, or an order of the orbitals or charges.", "Its Fermi level lies about 0.8 eV below a gap of about 0.6 eV, with 2 holes between them for every 15 atoms."]}, "run_times": {"relaxation_and_ground_state": ["The learned potential PET-MAD, first guess at the structure, which DFT may not use (15 atoms): 10 s on 4 vCPUs (Intel Xeon).", "r²SCAN single point, 4 runs (15 atoms): from 10 s (144 k-points, light settings) to 25 s (144 k-points, spin-polarised, light settings) on 4 vCPUs (Intel Xeon), summing to 67 s.", "r²SCAN single point, 13 runs (spin-polarised): from 12 s (30 atoms, 72 k-points, light settings) to 3.4 min (60 atoms, 144 k-points) on 16 vCPUs, summing to 10 min.", "r²SCAN relaxation, 4 runs (spin-polarised): from 20 s (15 atoms, 240 k-points, 5 steps) to 5.0 min (60 atoms, 54 k-points, 11 steps) on 16 vCPUs (Intel Xeon), summing to 14 min.", "r²SCAN single point with band energies, 4 runs (15 atoms, 576 k-points, spin-polarised): from 12 s (bands at 117 k-points) to 59 s (bands at 396 k-points) on 16 vCPUs, summing to 1.9 min.", "r²SCAN single point with density of states (15 atoms, 100 k-points, 800-point k-mesh for the density of states, spin-polarised): 12 s on 16 vCPUs (AMD EPYC).", "r²SCAN+SOC single point with density of states (15 atoms, 100 k-points, 800-point k-mesh for the density of states): 62 s on 16 vCPUs (Intel Xeon).", "Together these used 7.3 vCPU-hours."]}}